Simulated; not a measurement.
{"formula": "LiNbO3", "space_group": "R-3", "property": "elastic stiffness", "method": {"name": "r²SCAN, from the stresses under strains of about 1% with the atoms relaxed, at 0 K", "program": "dft", "known_error": "In our tests of r²SCAN on semiconductors and insulators without moments, the bulk modulus was typically 6% from the measured one (167 crystals), and the shear modulus 4%, mostly too high (57)."}, "notes": ["The constants are the independent ones, in Voigt's notation, with x along a and y in the plane of a and b.", "The first three moduli are a polycrystal's, as Hill's means of Reuss's and Voigt's bounds, and they give the sound speeds and the Debye temperature. The hydrostatic bulk modulus is a single crystal's, in the limit of zero pressure. The minimum conductivity is Cahill's estimate of what vibrations alone would carry in the same solid fully disordered, at high temperature, and isn't the crystal's.", "An elastically stable crystal can still have unstable vibrations.", "The remaining notes are on the crystal's structure and ground state.", "A real form can lie above another if it is made at high pressure or temperature. DFT can also misrank two forms, as r²SCAN puts rutile above anatase, and hcp Co above bcc.", "In a wide-gap oxide of Ti, V, Nb, Ta, Mo or W, the gap in r²SCAN is typically 0 to 15% below the measured edge of absorption, by our tests."], "caution": "Some of these results are doubtful; see the notes after them.", "values": {"bulk_modulus_GPa": 90.5, "shear_modulus_GPa": 40.7, "young_modulus_GPa": 106, "poisson_ratio": 0.3, "elastically_stable": true, "elastic_constants_GPa": {"C11": 225, "C12": 109, "C13": 19.3, "C33": 132, "C44": 21.8, "C14": 9.2, "C15": -7.4}, "density_g_per_cm3": 4.41, "hydrostatic_bulk_modulus_GPa": 83.4, "bulk_modulus_bounds_GPa": [83.4, 97.6], "shear_modulus_bounds_GPa": [32.1, 49.2], "universal_anisotropy_index": 2.8, "bulk_over_shear_modulus": 2.22, "young_moduli_along_x_y_z_GPa": [157, 157, 130], "linear_compressibilities_along_x_y_z_per_TPa": [2.6, 2.6, 6.81], "longitudinal_sound_speed_km_per_s": 5.73, "transverse_sound_speed_km_per_s": 3.04, "mean_sound_speed_km_per_s": 3.39, "debye_temperature_K": 453, "minimum_lattice_thermal_conductivity_W_per_m_K": 1.3}, "measured": ["Measured on LiNbO3 (R3c): Debye temperature 560 K (calorimetric, approximate; same value from elastic constants).", "Measured on LiNbO3 (R3c): Debye temperature 583 K (4 to 10 K, calorimetric, niobium-rich crystal, heat capacity).", "Measured on LiNbO3 (R3c): Debye temperature 503 K.", "Measured on LiNbO3 (R3c): Poisson's ratio 0.25.", "Measured on LiNbO3 (trigonal, R3c): Poisson's ratio 0.258 (single crystal, 293 K, Hill average of single-crystal constants, adiabatic, resonance).", "Measured on LiNbO3 (R3c): Young's modulus 170 GPa.", "Measured on LiNbO3 (R3c): bulk modulus 112 GPa.", "Measured on LiNbO3 (R3c): bulk modulus 115.4 GPa (single crystal, 298 K, constant E, Reuss value from measured single-crystal elastic constants).", "Measured on LiNbO3 (trigonal 3m, R3c): density 4.64 g/cm³ (single crystal).", "Measured on LiNbO3 (point group 3m, R3c): density 4.7 g/cm³ (single crystal).", "Measured on LiNbO3 (R3c): density 4700 kg/m³ (single crystal, trigonal 3m).", "Measured on LiNbO3 (R3c): longitudinal speed of sound 6.57 km/s (acoustic velocity for backward Brillouin scattering).", "Measured on LiNbO3 (R3c): longitudinal speed of sound 6.6 km/s (single crystal).", "Measured on LiNbO3 (R3c): longitudinal speed of sound 7.4 km/s.", "Measured on LiNbO3 (R3c): shear modulus 68 GPa.", "Measured on LiNbO3 (trigonal, R3c): transverse speed of sound 3.777 km/s (single crystal, 293 K, Hill average of single-crystal constants, adiabatic, resonance).", "Measured on LiNbO3 (R3c): transverse speed of sound 3600 m/s (single crystal, quasi-shear wave, about 5 deg from Z axis in Y-Z plane)."], "structure": {"cell": {"a": 5.209, "c": 14.219}, "sites": [["Li", "6c", 0, 0, 0.1433], ["Nb", "6c", 0, 0, 0.3562], ["O", "18f", 0.029, 0.3173, 0.2556]], "relaxed_in": "r²SCAN", "starting_structure": "a measured one from the Crystallography Open Database"}, "ground_state": {"method": "r²SCAN", "program": "dft", "energy_above_hull_meV_per_atom": 31, "magnetic_order": "none"}, "notes_on_the_results": {"notes": ["The crystal is so anisotropic that its polycrystal's shear modulus, and what follows from that, is only a rough guide.", "The remaining notes are on the crystal's structure and ground state.", "The crystal lies 31 meV per atom above another structure of this formula, a measured one (COD 2101175) in space group R3c."]}, "run_times": {"this_property": ["r²SCAN relaxation in a fixed cell for the elastic constants, 5 runs (10 atoms, 196 k-points): from 4 s (3 steps) to 17 s (7 steps) on 16 vCPUs (AMD EPYC), summing to 66 s."]}}